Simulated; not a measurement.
{"title": "A matched pair for the selective deposition of Ru: Ru(C₆H₆)(chd), with Hacac as the inhibitor, on TiN(100) and on SiO₂", "precursor": "Ru(C₆H₆)(chd) [(benzene)(1,3-cyclohexadiene)ruthenium]", "inhibitor": "Hacac [acetylacetone (enol)]", "co-reactant": "H₂ [hydrogen]", "series": ["Selective deposition: each precursor, after Hacac [acetylacetone (enol)], on two surfaces. The first is bare TiN(100), and the second is amorphous SiO₂ with 4.1 OH per nm²", "Selective deposition: Ru(C₆H₆)(chd) [(benzene)(1,3-cyclohexadiene)ruthenium], after each inhibitor, on two surfaces. The first is bare TiN(100), and the second is amorphous SiO₂ with 4.1 OH per nm²"], "method": "Plane-wave PAW DFT, on periodic slabs. Learned potentials quenched any glass and proposed the poses and paths, and r²SCAN+rVV10 refined the lowest, so it gives the structures, bond lengths and charges. The other functionals' energies are single points on those structures, with hybrids only where the slab has a gap. A lower pose or path may exist, and only a few sorts of first reaction were searched. On a layer those were up to three sorts at what is left of the surface, and one attack on the inhibitor.", "known_errors": "Such calculations failed our test of whether they predict a measured selectivity. A kinetic rule, which we fixed beforehand, turned their energies into a call of growth on one surface, on the other, or with no selectivity. It was right for 22 of 50 published cases (44%), where always saying “no selectivity” is right for 25. Of the 25 selective cases it got 6 and had 3 backwards, and it called 9 of the other 25 selective. Where all the functionals agreed it was right for 19 of 38. On 24 further cases it got 11, as does that same guess. This tests the slabs, the energies and that rule together, and says nothing of any one energy's accuracy. The simpler comparisons of rates that are given here weren't tested themselves, and neither they nor the methods' agreement should be read as a forecast of whether or where a film grows. Each surface is one small, ideal patch, which is taken to stay as it is. A rate is that of the most reactive site that was found, however scarce, so a face with few such sites can seem as reactive as one with many. Steps, grain boundaries, dirt, later reactions, the precursor's decomposition in the gas and the growth of nuclei are left out, so a ratio of first steps' rates isn't a film's selectivity. This method's transition states missed our check against measurements: r²SCAN+rVV10 put 18 of 19, mostly of small molecules on silicon and metals, lower against the gas than experiments do, and was off by 0.38 eV on average (76% of their mean size, or 3.7 decades in a rate at 250 °C), and rev-vdW-DF2 by 0.30 eV (59%). A second check judged r²SCAN+rVV10's mean errors by pass marks that we fixed beforehand. Its measurements are mostly of small molecules, and its desorptions mostly of weakly bound ones, near 200 K. The 55 free-energy barriers to desorption from metals were 22% off, mostly too high, which passes, but is no better than guessing one value for all (rev-vdW-DF2 was 30% off, mostly too low, and misses). Without Au and Ag r²SCAN+rVV10's error is 32%, which would miss. The 31 on bare oxides and graphite were 18% off, which passes (rev-vdW-DF2 was 29% off, and misses). The 20 prefactors of desorption were 1.5 decades off, mostly too high, which only just passes, but is no better than guessing one value for all. The 16 free-energy barriers to a first reaction on metals were 26% off, mostly too low, which misses (rev-vdW-DF2 was 26% off, mostly too low, and misses). The 14 free-energy barriers to a layer's decomposition on metals were 51% off, mostly too high, which misses, and is no better than guessing one value for all (rev-vdW-DF2 was 50% off, and misses). The worst was four times too high, in a perfect layer that left its fragments no free site, and 3 more layers gave no value. The 10 chances that a precursor reacts at a collision were 4.2 decades off, too high in 8, which misses, and is no better than guessing one value for all (rev-vdW-DF2 was 4.0 decades off, too high in 8, and misses). About half of those references are our estimates from the dose that saturates a face, whereas the calculation is for its best site. The 12 chances that H₂ or CH₄ reacts at a collision with a metal were 1.6 decades off, too high in 12, which passes (rev-vdW-DF2 was 1.0 decades off, too high in 10, and passes). The 43 full layers' densities were 27% off, which misses. On metals the outcome was right for 42 of 43 molecules that react on heating, and 18 of 27 that leave whole, which misses. Another 5 of its slowest cases hadn't ended. No rate was checked for a precursor of Mo, Ru or Hf, on a native oxide, or for any precursor on a layer. The SiO₂ slab isn't in its lowest form. The values here count from the slab as it was prepared, unless they say otherwise.", "definitions": "Energies are electronic ones, in eV, with no zero-point term. A binding energy, a top and a reaction energy count from the surface and the molecule apart, and are negative where they lie lower. A reaction's top is its highest saddle, or what stands in for one, and its products may lie higher still. Its barrier is that top above the whole molecule's bound state, as it's given. No barrier was searched between that state and the gas or a path's start, so the desorption barrier is taken as the binding's size. A reaction's values are those of the site where its path was followed, and its product may lie lower at another. A table of the fastest reaction's rates takes each method's own fastest at each temperature. Where an earlier saddle is given, though, it does lie between the gas and the bound state, and the top is the highest after it. But on a layer each reaction's way in from the gas was followed too, and gives the top where it's the harder step. A layer's loss counts from the intact layer, with any co-reactant apart. It's that of one of the better-held molecules, so a weaker one may go sooner, and the last ones later. A method that has no value for it is given r²SCAN+rVV10's in the fates. Those and the uptakes are a freshly dosed layer's, before any co-reactant. A star marks what is bound to the surface, and ·H a molecule or ligand that has taken up a hydrogen.", "rates": {"about": "Rates are by transition-state theory, from each named method's energies on r²SCAN+rVV10's structures, with a value for each temperature. The spread is the range of the methods' logarithms. rev-vdW-DF2 and optB88-vdW are close kin, so their agreement shows little. Gases are ideal, with their translation, rigid rotation, symmetry number and spin. Calculated vibrations are r²SCAN+rVV10's harmonic ones, of the whole molecule and of the surface's light atoms that it engages. A small imaginary one counts as real, and any under 50 cm⁻¹ is raised to that. Estimated vibrations come from a rule of ours, which turns a gas's rigid motions into soft vibrations and is fitted to calculated ones, so their prefactors are only typical ones. On 919 calculated states, most of them outside that fit, it misses the free energy's thermal part by 12% on average (about 13-fold in a rate at 280 °C), and by far more with bulky ligands, so it's shifted to match a like calculated state where there is one. For a bulky precursor that is bonded or reacting on an insulator's layer, that shift instead comes from fits of ours to how tightly its structure is held, made on about 4,000 calculated states. With each face left out in turn, they miss those states' thermal part by 5% on average (about threefold in a rate at 250 °C). They're less sure in the most crowded states, and at a top that is no saddle. On a conductor's layer the same fits are used, and are less sure, since they were made on insulators. They're corrected there by half of their mean miss on the clean face, for that precursor or else for others. Every site is taken to cover 0.2 nm², to match the calculated one, to ignore its neighbours and to trap each molecule that strikes it while it's empty. Desorption follows from that by detailed balance. Where an earlier saddle lies between the gas and the bound molecule, desorption has to cross that too. “At once” marks a constant over kT/h, about 10¹³ s⁻¹, where this theory fails and no spread is given. A reaction's rate is how fast an unreacted site is converted for good, if that were its only reaction. A product can fall back until its by-product leaves, or until a further step uses it up, which is assumed to take a second. Only the time that a site spends unreacted is counted, so a rate can exceed that step's. A layer's group that leaves as a molecule counts as lost only once it's in the gas. An H atom that splits off an arriving molecule on a metal is assumed not to return. The rate includes the wait for a molecule, so it can't exceed the collisions, and methods that all reach that limit may still differ on the barrier. Tunnelling, other conformers and a weakly bound molecule's free gliding are left out, so the spread isn't the whole error. These are single steps on an ideal face, and not rates of growth.", "celsius": [150, 250, 350], "pressures_Pa": {"precursor": 10, "inhibitor": 100, "co-reactant": 100}}, "surfaces": {"TiN(100)": {"is": "bare TiN(100)", "work_function_eV": {"r²SCAN+rVV10": 2.79}}, "SiO₂": {"is": "amorphous SiO₂ with 4.1 OH per nm²", "note": "This is one patch of 1.5 nm² of one glass, whose sites differ from each other and from other patches'. It has strained small rings, and hollows about 5 Å deep.", "slab's_band_edges_from_the_vacuum_eV": {"r²SCAN+rVV10": {"highest_filled": -8.15, "lowest_empty": -1.93}, "HSE06-D3(BJ)": {"highest_filled": -9.09, "lowest_empty": -1.75}}}}, "precursor_on_the_clean_surfaces": {"TiN(100)": {"cell": "1.16 nm², 104 atoms before the gas, 3×3 k-points and 510 eV", "doubts": ["Some of these results are doubtful; see the notes after them."], "whole_molecule": {"held_by": "1 bond between its Ru and the face's N, 1 bond between its H and the face's Ti and 2 bonds between its C and the face's Ti", "shortest_distances_Å": {"its Ru to the face's N": 2.07, "its H to the face's Ti": 1.95, "its C to the face's Ti": 2.53}, "its_most_stretched_bond": "Ru–C, by 78%", "bader_charge_of_the_bound_molecule_e": -0.66, "binding_energy_eV": {"rev-vdW-DF2": -0.9, "optB88-vdW": -1.15}, "vibrations": "calculated"}, "fastest_reaction_by_r²SCAN+rVV10_at_250_C": {"equation": "Ru(C₆H₆)(chd) → Ru(chd)* + C₆H₆*, and then C₆H₆ leaves to the gas", "doubts": ["Some of these results are doubtful; see the notes after them."], "sort": "scission of its Ru–C₆H₆ bond", "lengths_at_its_top_Å": {"Ru–C, parting": 2.79}, "reaction_energy_with_the_by_product_in_the_gas_eV": {"r²SCAN+rVV10": -0.97, "rev-vdW-DF2": -0.82, "optB88-vdW": -1.03, "spread": "0.21 eV (22%)"}, "desorption_barrier_of_the_by_product_eV": {"r²SCAN+rVV10": 0.9, "rev-vdW-DF2": 0.73, "optB88-vdW": 0.89, "spread": "0.17 eV (19%)"}, "vibrations": "calculated", "log10_prefactor_per_second_at_250_C": 13.7, "notes_on_the_results": {"doubts": ["Its path starts from a form in which a ring has slipped on its metal. The one way there that DFT traced has a saddle above the rest of its path, at about +0.16 eV in r²SCAN+rVV10. The bound molecule lies behind that too, so it counts in the rate from the gas, but not in the barrier from there. Another way might be lower.", "Its by-product was taken away and the rest relaxed. A short scan of any bond that held it met nothing harder than the reaction itself, but no saddle was searched for, so the rate is an upper limit."]}}, "notes_on_the_results": {"doubts": ["The bound molecule has a bond far longer than in the gas (Ru–C, by 78%), so it's only loosely called whole. Its binding, and the barriers that count from it, are those of a molecule that has already opened or partly come apart."]}}, "SiO₂": {"whole_molecule": {"held_by": "no bond or hydrogen bond, going by distances", "shortest_distances_Å": {"its C to the face's H": 2.11}, "bader_charge_of_the_bound_molecule_e": 0.08, "binding_energy_eV": {"r²SCAN+rVV10": -1.08, "rev-vdW-DF2": -0.96, "optB88-vdW": -1.28, "HSE06-D3(BJ)": -1.19, "ωB97M-V": -1.16, "spread": "0.32 eV (30%)"}, "vibrations": "calculated", "desorption": {"log10_prefactor_per_second_at_250_C": 17.9, "log10_rate_constant_per_second": {"r²SCAN+rVV10": [6.6, 8.8, 10.2], "rev-vdW-DF2": [8.0, 9.9, 11.2], "optB88-vdW": [4.2, 6.8, 8.6], "HSE06-D3(BJ)": [7.7, 9.3], "ωB97M-V": [5.6, 8.0, 9.6]}}}, "fastest_reaction_by_r²SCAN+rVV10_at_250_C": {"equation": "O–H* + Ru(C₆H₆)(chd) → O–Ru(C₆H₆)(chd·H)*", "doubts": ["Its top is the highest structure on the lowest way through all that DFT's search calculated, and may be no true saddle.", "Some of these results are doubtful; see the notes after them."], "sort": "addition of the face's O–H to its chd ligand and its Ru", "lengths_at_its_top_Å": {"O–H, parting": 1.34, "H–C, forming": 1.45, "Ru–O, forming": 3.23}, "bader_charge_of_the_gas's_atoms_at_its_end_e": 0.79, "reaction_energy_eV": {"r²SCAN+rVV10": -1.37, "rev-vdW-DF2": -1.22, "optB88-vdW": -1.64, "HSE06-D3(BJ)": -1.33, "ωB97M-V": -1.46, "spread": "0.42 eV (31%)"}, "vibrations": "calculated", "log10_prefactor_per_second_at_250_C": 12.4, "notes_on_the_results": {"doubts": ["An approximate top stands in for its transition state, so its rate is rough. By r²SCAN+rVV10 at 250 °C its product mostly falls back, so its rate rests on the assumed further step, and would be higher if that is quicker."]}}, "other_reactions": [{"equation": "O–H* + Ru(C₆H₆)(chd) → O–Ru(chd)(C₆H₆·H)*", "doubts": ["Some of these results are doubtful; see the notes after them."], "r²SCAN+rVV10": {"reaction_energy_eV": -0.51}, "notes_on_the_results": {"doubts": ["At 250 °C its product mostly falls back.", "Another proposed path, which might be lower, came to nothing in DFT.", "A path with a saddle 0.33 eV lower was passed over, for its poorer product or its other stages.", "Its reaction energy is that of a lower form of the product, to which no way was calculated."]}}, {"equation": "Ru(C₆H₆)(chd) → Ru(C₆H₆)* + chd, with further changes of bonds", "doubts": ["Its rate, and any one energy for its whole equation, let the by-product leave as the product takes its settled form, which has more bonds to the face. No barrier to that was searched for, so the rate is an upper limit."], "r²SCAN+rVV10": {"reaction_energy_with_the_by_product_in_the_gas_eV": 1.05}, "notes_on_the_results": {"doubts": ["Bonds other than its own changed too, and the energies include that."]}}]}}, "inhibitor_on_the_clean_surfaces": {"TiN(100)": {"cell": "1.16 nm², 104 atoms before the gas, 3×3 k-points and 540 eV", "whole_molecule": {"held_by": "2 bonds between its O and the face's Ti and 1 bond between its C and the face's Ti", "shortest_distances_Å": {"its O to the face's Ti": 1.99, "its C to the face's Ti": 2.27}, "its_most_stretched_bond": "C–O, by 14%", "bader_charge_of_the_bound_molecule_e": -1.17, "binding_energy_eV": {"r²SCAN+rVV10": -2.19, "rev-vdW-DF2": -1.7, "optB88-vdW": -1.95, "spread": "0.49 eV (22%)"}, "vibrations": "calculated", "desorption": {"log10_prefactor_per_second_at_250_C": 19.9, "log10_rate_constant_per_second": {"r²SCAN+rVV10": [-0.6, 2.7], "rev-vdW-DF2": [0.3, 4.1, 6.6], "optB88-vdW": [-2.6, 1.8, 4.7]}}}, "fastest_reaction_by_r²SCAN+rVV10_at_250_C": {"equation": "Hacac → acac* + H*, by O–H scission, with the H going to the face's N", "doubts": ["Some of these results are doubtful; see the notes after them."], "sort": "scission of its O–H bond at the face's N", "lengths_at_its_top_Å": {"O–H, parting": 1.14, "H–N, forming": 1.37}, "bader_charge_of_the_gas's_atoms_at_its_end_e": -0.5, "vibrations": "calculated", "log10_prefactor_per_second_at_250_C": 14.4, "notes_on_the_results": {"doubts": ["By r²SCAN+rVV10 at 250 °C its H could return within a second, so its rate holds only if that H is carried off."]}}, "other_reactions": [{"equation": "Hacac → C₅H₇O₂* + H*, by C–H scission, with the H going to the face's N", "notes_on_the_results": {"doubts": ["At 250 °C its product mostly falls back."]}}]}, "SiO₂": {"whole_molecule": {"held_by": "1 hydrogen bond between its O and the face's H", "shortest_distances_Å": {"its O to the face's H": 1.67}, "bader_charge_of_the_bound_molecule_e": 0.05, "binding_energy_eV": {"r²SCAN+rVV10": -1.15, "rev-vdW-DF2": -1.07, "optB88-vdW": -1.32, "HSE06-D3(BJ)": -1.18, "ωB97M-V": -1.15, "spread": "0.25 eV (22%)"}, "vibrations": "calculated", "desorption": {"log10_prefactor_per_second_at_250_C": 18.1, "log10_rate_constant_per_second": {"r²SCAN+rVV10": [5.5, 7.9, 9.5], "rev-vdW-DF2": [6.5, 8.7, 10.2], "optB88-vdW": [3.5, 6.3, 8.2], "HSE06-D3(BJ)": [7.6, 9.3], "ωB97M-V": [5.5, 7.9, 9.6]}}}, "fastest_reaction_by_r²SCAN+rVV10_at_250_C": {"equation": "OH* + Hacac → acac* + H₂O", "doubts": ["Some of these results are doubtful; see the notes after them."], "sort": "condensation of its O–H with the face's O–H group", "lengths_at_its_top_Å": {"O–H, parting": 1.37, "Si–O, parting": 1.82, "H–O, forming": 1.07, "Si–O, forming": 1.77}, "desorption_barrier_of_the_by_product_eV": {"r²SCAN+rVV10": 0.53, "rev-vdW-DF2": 0.36, "optB88-vdW": 0.45, "HSE06-D3(BJ)": 0.33, "ωB97M-V": 0.49, "spread": "0.20 eV (38%)"}, "vibrations": "calculated", "log10_prefactor_per_second_at_250_C": 11.8, "notes_on_the_results": {"doubts": ["A stretch of its way has no located saddle, and a higher one may lie there."]}}, "other_reactions": [{"equation": "Hacac → acac* + H*, by O–H scission, opening one of the face's Si–O bonds", "notes_on_the_results": {"doubts": ["At 250 °C its product mostly falls back."]}}]}}, "inhibitor_layers": {"TiN(100)": {"form": "a layer of C₅H₇O₂ from Hacac, held by O–Ti bonds (Hacac → C₅H₇O₂* + ½ H₂)", "doubts": ["Some of these results are doubtful; see the notes after them."], "molecules_in_the_cell": 6, "molecules_per_nm2": 3.4, "height_Å": 5.0, "bonds_to_the_face": {"O–Ti": {"for_each_molecule": 2.0, "mean_Å": 1.98}}, "share_of_the_face_hidden_from_above": 0.95, "widest_opening_from_above_Å": 0.7, "widest_opening_with_one_missing_Å": 2.2, "energy_of_adding_the_first_eV": {"r²SCAN+rVV10": -2.22, "rev-vdW-DF2": -1.87, "optB88-vdW": -2.12, "spread": "0.35 eV (16%)"}, "loss_by_H₂": {"equation": "C₅H₇O₂* + H₂ → Hacac + H*", "note": "In r²SCAN+rVV10 its top is crossed far faster than this, and the rate is set by the escape of what leaves.", "reaction_energy_with_the_by_product_adsorbed_eV": {"r²SCAN+rVV10": 0.97, "rev-vdW-DF2": 1.17, "optB88-vdW": 1.17, "spread": "0.20 eV (21%)"}, "reaction_energy_with_the_by_product_in_the_gas_eV": {"r²SCAN+rVV10": 2.23, "rev-vdW-DF2": 1.91, "optB88-vdW": 2.25, "spread": "0.34 eV (15%)"}, "vibrations": "calculated", "log10_rate_per_molecule_per_second": {"r²SCAN+rVV10": [-16.7, -11.6, -8.1], "rev-vdW-DF2": [-12.9, -9.2, -7.2], "optB88-vdW": [-16.9, -11.8, -8.3], "spread": [4.0, 2.6, 1.1]}}, "notes_on_the_results": {"doubts": ["The program warned of the cell with 3 molecules (density in vacuum).", "The program warned of the cell with 4 molecules (density in vacuum).", "The program warned of the cell with 5 molecules (density in vacuum).", "The program warned of the cell with 7 molecules (density in vacuum).", "The program warned of the layer with a hole (density in vacuum)."]}}, "SiO₂": {"doubts": ["Some of these results are doubtful; see the notes after them."], "molecules_in_the_cell": 1, "molecules_per_nm2": 0.7, "height_Å": 4.3, "bonds_to_the_face": {"O–Si": {"for_each_molecule": 2.0, "mean_Å": 1.82}}, "hydrogen_bonds": {"the face's O–H to its O": {"for_each_molecule": 1.0, "mean_Å": 1.97}}, "share_of_the_face_hidden_from_above": 0.24, "widest_opening_from_above_Å": 8.0, "face's_protons_left_in_the_cell": {"O–H": 7}, "energy_of_adding_the_first_eV": {"r²SCAN+rVV10": -1.19, "rev-vdW-DF2": -1.0, "optB88-vdW": -1.19, "HSE06-D3(BJ)": -1.16, "ωB97M-V": -1.25, "spread": "0.25 eV (21%)"}, "notes_on_the_results": {"doubts": ["By r²SCAN+rVV10 this form wouldn't be taken up in 100 s at 100 Pa and then stay for a second, between 100 and 300 °C, so the layer may not form.", "The layer that we call full hides 24% of the face, not counting the face's own groups, and has an opening 8.0 Å wide. One more molecule can be added, and only our criterion on its energy stops the layer there."]}}}, "precursor_on_a_full_layer": {"TiN(100)": {"cell": "1.78 nm², with 244 atoms in the slab and its layer, 2×2 k-points and a cutoff of 540 eV", "whole_molecule": {"held_by": "no bond or hydrogen bond, going by distances", "shortest_distances_Å": {"its H to an inhibitor's H": 2.14}, "height_of_its_Ru_above_the_undisturbed_layer's_highest_heavy_atom_Å": 3.4, "bader_charge_of_the_bound_molecule_e": 0.0, "binding_energy_eV": {"r²SCAN+rVV10": -0.61, "rev-vdW-DF2": -0.53, "optB88-vdW": -0.76, "spread": "0.23 eV (38%)"}, "vibrations": "estimated", "desorption": {"log10_rate_constant_per_second": {"r²SCAN+rVV10": [11.9, "at once", "at once"], "rev-vdW-DF2": ["at once", "at once", "at once"], "optB88-vdW": [10.2, 11.7, 12.7]}}}}, "SiO₂": "It wasn't calculated, since this layer isn't shown to stay at any of these temperatures, by any of the methods."}, "precursor_on_a_layer_with_one_molecule_missing": {"TiN(100)": {"cell": "1.78 nm², with 230 atoms in the slab and its layer, 2×2 k-points and a cutoff of 540 eV", "whole_molecule": {"held_by": "no bond or hydrogen bond, going by distances", "shortest_distances_Å": {"its Ru to an inhibitor's H": 3.07}, "height_of_its_Ru_above_the_undisturbed_layer's_highest_heavy_atom_Å": 3.4, "bader_charge_of_the_bound_molecule_e": 0.0, "binding_energy_eV": {"r²SCAN+rVV10": -0.62, "rev-vdW-DF2": -0.52, "optB88-vdW": -0.75, "spread": "0.23 eV (37%)"}, "vibrations": "estimated", "desorption": {"log10_rate_constant_per_second": {"r²SCAN+rVV10": [11.9, "at once", "at once"], "rev-vdW-DF2": ["at once", "at once", "at once"], "optB88-vdW": [10.3, 11.8, 12.8]}}}}, "SiO₂": "It wasn't calculated, since this layer isn't shown to stay at any of these temperatures, by any of the methods."}, "comparison": {"about": "These are calculated steps on ideal slabs, and no forecast of whether or where a film grows, even where the methods agree. A rule that we built on such steps called 22 of 50 published cases of selective deposition rightly (44%), where always saying “no selectivity” gets 25. What follows comes from the same states as the rates above. The precursor's uptake is how often an empty site gains it for at least a second. Where the bound molecule stays that long, every collision is assumed to count, less any that a calculated saddle before that state turns back. Otherwise it's the collisions times the chance of its likeliest reaction that leaves its central atom there. It has a range where a product can fall back or carry that atom off, or where the whole molecule, if it ignored its neighbours, would fill most sites but leaves within a second, as the further step that uses that state up takes a second or no time. Where r²SCAN+rVV10 has a by-product leave within that second, its calculated exit is the further step, and gives no range. By our own criterion the inhibitor stays where a lone molecule takes the layer's form within 100 s at 100 Pa, and then can't return to the gas within a second. A form that loses an H to a metal, or an acidic one to a bare metallic nitride's N or a metal's adsorbed O (whose hop to the metal is assumed), stays instead unless it's over 0.2 eV uphill in free energy, with that H adsorbed or gone as H₂ at 0.1 Pa, and always where we lack the H's energy. The layer is then taken to be complete, unless heat removes one of its molecules, or takes one over the top of a scission on a metal (other than a β hydrogen's), within a second, which may only thin it, and the precursor then has no rate. Nor has it where a form that wouldn't last crosses such a top, or loses one of two fragments other than H, sooner than it returns to the gas. Otherwise, where no form stays the surface is taken to be clean, though a few molecules may still break there, and where only another form does, whose layer wasn't calculated, the precursor has no rate. A layer is full by our own cut-off on what a further molecule gains, and a missing molecule's site is as it was before the inhibitor came. Further bonds, cross-links and reactions of a molecule's leftover ligands are left out, and only a few sorts of loss were searched. A form that has given off a by-product is assumed not to return, though on a hydroxylated oxide it might, by taking a neighbouring OH's proton.", "the_inhibitor's_fate": {"TiN(100)": {"note": "These leave out its decomposition, which has no calculated rate.", "r²SCAN+rVV10": ["stays unless it decomposes", "stays unless it decomposes", "stays unless it decomposes"], "rev-vdW-DF2": ["stays unless it decomposes", "stays unless it decomposes", "stays unless it decomposes"], "optB88-vdW": ["stays unless it decomposes", "stays unless it decomposes", "stays unless it decomposes"]}, "SiO₂": {"r²SCAN+rVV10": ["reacts too slowly to stay", "doesn't stay", "doesn't stay"], "rev-vdW-DF2": ["reacts too slowly to stay", "doesn't stay", "doesn't stay"], "optB88-vdW": ["reacts too slowly to stay", "doesn't stay", "doesn't stay"], "HSE06-D3(BJ)": ["reacts too slowly to stay", "doesn't stay", "doesn't stay"], "ωB97M-V": ["reacts too slowly to stay", "reacts too slowly to stay", "doesn't stay"]}}, "log10_of_the_precursor's_uptake_on_TiN(100)_over_that_on_SiO₂": {"without the inhibitor": {"r²SCAN+rVV10": ["-7.9 to -3.7", "-7.4 to -0.3", "-6.9 to 2.0"], "rev-vdW-DF2": ["-10.3 to -4.3", "-9.3 to -0.8", "-8.4 to 1.6"], "optB88-vdW": ["-6.9 to -5.8", "-6.6 to -2.0", "-6.3 to 0.6"], "spread": [3.4, 2.7, 2.1]}}, "at_250_C": {"the inhibitor": "By r²SCAN+rVV10, on TiN(100) the inhibitor stays unless it decomposes, and on SiO₂ it doesn't stay. On TiN(100) the layer's form lasts only if the H that it loses is carried off. On TiN(100) no rate is given for the layer's loss by heat. On SiO₂ the inhibitor would react in about 10^3.6 s, so a longer dose or a slightly lower barrier would leave some of it.", "without the inhibitor": "By r²SCAN+rVV10, on TiN(100) the precursor is taken up by reacting (Ru(C₆H₆)(chd) → Ru(chd)* + C₆H₆*, and then C₆H₆ leaves to the gas), at about 10^-3 s⁻¹. On TiN(100) part of that reaction's way has no calculated top, so the rate may be too high. On TiN(100) that reaction may have an easier way than the one that is given, so the rate may be too low. On SiO₂ the precursor is taken up by reacting (O–H* + Ru(C₆H₆)(chd) → O–Ru(C₆H₆)(chd·H)*), at very roughly 10^-3 s⁻¹, or at very roughly 10^4 s⁻¹ if that product, which can fall back, is used up at once. On SiO₂ the top is approximate, so the rate is rough. On SiO₂ that reaction may have an easier way than the one that is given, so the rate may be too low. Its calculated uptake is left undecided between the two by r²SCAN+rVV10 and rev-vdW-DF2, but at least tenfold faster on SiO₂ by optB88-vdW."}}, "run_times": {"about": "Measured hours of all the calculations that this pair draws on, most of which other records share. A card is a GPU.", "programs": ["dft", "dft", "PET-MAD-S 1.6.0", "dft-python", "simple-dftd3 1.7"], "r²SCAN+rVV10": {"core_hours": 2289.88, "card_hours": 1.14}, "rev-vdW-DF2": {"core_hours": 142.14}, "optB88-vdW": {"core_hours": 156.56}, "HSE06-D3(BJ)": {"core_hours": 2.61, "card_hours": 0.15}, "ωB97M-V": {"core_hours": 10.02, "card_hours": 0.33}, "searches, and other runs": {"core_hours": 829.07, "card_hours": 0.35}}}